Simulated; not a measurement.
{"formula": "Cs2CdNp2Se6", "space_group": "C2/m", "property": "refractive index and optical absorption", "method": {"name": "r²SCAN+rVV10 by independent particles, moved to HSE06's gap, without excitons, local fields, phonons or spin–orbit coupling", "program": "dft", "known_error": "We have no test on magnets, and in our tests on 54 other crystals with direct gaps over 1.2 eV, it missed the refractive index measured below the gap by 3% on average."}, "notes": ["Spin–orbit coupling, which is left out, splits a partly filled f shell, and may change the gap and this spectrum markedly.", "The onsets share the error of HSE06's gap. We have no test on such magnets, and in our tests on four magnetic dioxides of actinides HSE06 missed the measured gap by 0.3 eV on average.", "Coordinates of k are in the reciprocal axes of the conventional cell.", "The remaining notes are on the crystal's structure and ground state.", "A partly filled 5f shell has several states in r²SCAN, and a calculation can end in one that is up to 0.1 eV per atom above the lowest, with another gap and another ranking of the magnetic orders.", "The ground state's moments on neptunium are the spins alone, without the orbital moments that spin–orbit coupling brings. The real moments on neptunium, and their order, may be quite different, or they may vanish.", "r²SCAN puts the filled 5f levels of neptunium too high and the empty ones too low, so the real gap may be much wider than r²SCAN's.", "r²SCAN+rVV10 can choose the wrong magnetic order, or give one to a crystal that really has none."], "caution": "Some of these results are doubtful; see the notes after them.", "values": {"refractive_index_at_long_wavelengths": 2.31, "electronic_permittivity": 5.35, "refractive_index_at_589_nm": 2.52, "refractive_index_at_589_nm_by_polarisation": {"perpendicular to the ab plane": 2.27, "along b": 2.58, "along a": 2.67}, "birefringence_at_long_wavelengths": 0.244, "birefringence_at_589_nm": 0.401, "abbe_number": null, "onset_of_direct_absorption_at_1_per_μm_eV": 2.47, "onset_above_band_gap_eV": 0.23, "onset_of_direct_absorption_at_10_per_μm_eV": 2.66, "direct_absorption_at_589_nm_per_μm": 0, "efficiency_of_an_ideal_solar_cell_0.5_μm_thick_by_direct_absorption_percent": 12.6}, "structure": {"cell": {"a": 7.215, "b": 12.352, "c": 8.766, "beta": 104.9}, "sites": [["Cs", "4g", 0, 0.1629, 0], ["Cd", "2c", 0, 0, 0.5], ["Np", "4h", 0, 0.3328, 0.5], ["Se", "4i", 0.2768, 0, 0.3184], ["Se", "8j", 0.2308, 0.1705, 0.6843]], "relaxed_in": "r²SCAN+rVV10", "starting_structure": "a calculated one from the Alexandria database"}, "ground_state": {"method": "r²SCAN+rVV10", "program": "dft", "energy_above_hull_meV_per_atom": 61, "magnetic_order": "antiferromagnetic"}, "notes_on_the_results": {"notes": ["Every transition is moved up by 1.22 eV, which makes the least direct gap 2.36 eV, as in HSE06. The band gap in HSE06 is 2.23 eV, and without phonons nothing is absorbed between the two.", "The transition across r²SCAN+rVV10's least direct gap, at a point near k = (0, 0.52, 0), is weak: its Kane energy 2|p|²/m is 0.01 eV, as a mean over polarisations. No transition at that point up to 3.0 eV higher has a mean Kane energy of 1 eV.", "Some polarisation reaches 1 per μm at 2.38 eV, and at 2.58 eV all of them do, a spread of 0.20 eV. The first polarisation lies nearly perpendicular to the bc plane and the last nearly perpendicular to the ab plane, 78° apart. In between, the strongest absorption falls back to 1.5 per μm, at 2.46 eV.", "Up to 9 eV, the mean ε₂, smoothed by 0.1 eV, has peaks of 1.5 at 2.7 eV, 3.9 at 3.7 eV, 6.4 at 5.3 eV and 6.0 at 7.9 eV.", "The mean index rises by 0.3019 from 656 to 486 nm, for an Abbe number of 5.0, which doesn't count, since the crystal absorbs at or near those wavelengths.", "Sunlight (AM1.5G) offers 10.1 mA/cm² above the band gap of 2.23 eV, of which a film 500 nm thick on a mirror, with no reflection at its front, absorbs 7.1 by direct transitions. With only the radiative loss of a perfect absorber with that gap, a film's efficiency would be 12.6%. That is as uncertain as the absorption near the edge.", "The shift exceeds the gap that it corrects, so the strength of the absorption near the edge is uncertain. Where that absorption is strong, the index is uncertain too, even at long wavelengths. In a magnet one shift for all transitions is crude, and those within an ion's own shell, which colour many such crystals, are missing. With Np, spin–orbit coupling could lower the edge by anything from almost nothing to about 1.2 eV, and no value from this spectrum is corrected for that. If p, d or f levels of Np form a band edge, spin–orbit coupling mixes them, which can brighten a weak or forbidden transition, though not one that parity forbids, and can shrink the spread between polarisations. r²SCAN+rVV10 misplaces the f levels of Np, so the transitions from or to them are unreliable.", "The remaining notes are on the crystal's structure and ground state.", "Against the structure on which the magnetic orders were first compared, the lowest one's relaxation strains the crystal by up to 1.4% and shifts atoms by up to 0.06 Å."]}, "run_times": {"this_property": ["HSE06 single point with band energies, 2 runs (11 atoms, 3×3×3 k-mesh, bands at 6 k-points, spin-polarised): 9.6 to 10 min each on 16 vCPUs (Intel Xeon).", "PBEsol+U single point, 2 runs (11 atoms, 8 k-points, spin-polarised): 32 to 77 s each on 4 vCPUs (Intel Xeon).", "PBEsol+U search for the lowest filling of the orbitals (11 atoms, 8 k-points, spin-polarised, light settings): 4.3 min on 4 vCPUs (Intel Xeon).", "r²SCAN+rVV10 single point with independent-particle optics, 2 runs (11 atoms, 100 k-points, spin-polarised): 3.7 min (1 k-point for the optics, 43 empty bands) and 14 min (89 empty bands, k·p interpolation between the k-points) on 16 vCPUs (Intel Xeon).", "Together these used 10 vCPU-hours."]}}